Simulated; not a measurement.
{"what": "the Si 2p and O 1s XPS lines at a defect", "defect": "Si in place of Ga", "passivant": "H", "place": "3.0 Å into the amorphous InGa₃Zn₂O₈ from interface 1, amorphous InGa₃Zn₂O₈ under amorphous HfO₂", "stack": "amorphous HfO₂ on amorphous InGa₃Zn₂O₈", "series": ["XPS lines: H beside an impurity on one Ga site of amorphous InGa₃Zn₂O₈ (at Ga12) in a stack of amorphous HfO₂ on amorphous InGa₃Zn₂O₈, by the impurity"], "model": "The clean cell has 260 atoms and is 11.0 × 11.0 Å in the plane. It repeats 14 Å of amorphous InGa₃Zn₂O₈ and 12 Å of amorphous HfO₂, with no vacuum. The periodic stack has 14 Å of amorphous InGa₃Zn₂O₈ and 12 Å of amorphous HfO₂, with two abrupt interfaces and no hydrogen. Both glasses were melted and quenched together, with walls to keep their cations from mixing, on the learned potential NEP89, and then annealed on the learned potential PET-MAD, while a restraint kept the layers from polarising along the normal. This one was chosen from 8 that r²SCAN relaxed, by their energies, gaps, built-in fields and odd coordinations. It was quenched as InGaZnO₄, and Ga then replaced half of the In, evenly in depth and on the sites with fewer neighbours. r²SCAN aged it by keeping whichever of 601 local disturbances lowered it, and relaxed its atoms and its period at a fixed area. The glass rearranged on that replacement, with atoms moving by up to 2.3 Å, so a site may have other neighbours than in the InGaZnO₄ stack. It is one model of many possible local structures.", "method": "XPS binding energies by ΔSCF in VASP 6.6.1, with plane waves to 420 eV and PAW potentials, in the screened hybrid HSE06, the meta-GGA r²SCAN and the GGA PBEsol, each self-consistent. A binding energy is the total energy with one core electron taken from one atom, less the ground state's, with the atoms held. The valence electrons relax about the hole. The hole is spherical and has no spin, and the other core electrons are frozen, so there are no multiplets, spin–orbit splittings, satellites or widths. The structures were relaxed beforehand in our DFT code's HSE06. The runs have the one k-point (¼, ¼, ¼). The electron leaves the cell, and the hole's periodic images are removed by this study's own solution of Komsa and Pasquarello's model, with the layers' calculated optical permittivities. That leaves a lone hole at its nearest interface, with the thick layer on each side going on for ever, and with any layer of under 8.5 Å between them as it is. No layer has free carriers. The defect has the lowest form that a search found near its site, from starts that were built by rule or proposed by learned potentials. It's named as it was built, and its bonds show what it became. Only a few of the added and near atoms have a hole. Most near ones were picked for a bond to an added atom or for the largest change of their potential in our DFT code, so they aren't typical. Each charge has the spin that a search for lower electronic states found in our DFT code, and keeps it with the hole. Of the charges that stayed at the defect, those given are up to three that HSE06 has lowest as the Fermi level crosses the upper half of the gap of amorphous InGa₃Zn₂O₈, with the one at its top, and the neutral one of a bare O vacancy. None under −4 was tried, and those over +4 only for some impurities and added protons. The defect's own images are removed by that model too, with static permittivities, and its cell is lined up with the clean stack at the far atoms. The PAW files are Ga_d, H, Hf_sv_GW, In_d, O, Si_GW and Zn. VASP's warning from BRMIX comes once, as a charged cell's run starts from neutral atoms' densities, and is harmless there. Where mixing didn't settle, a run went on by direct minimisation, and any error from FEXCP is that first try's.", "known_errors": "Against measurements, this study's HSE06 values (r²SCAN's at metals) were off on average by 0.32 eV (28.4%) in 55 shifts of atoms at interfaces or defects (with the right sign in 50 of the 51 of 0.3 eV or more), 0.33 eV (12.1%) in 16 shifts between layers (with the right sign in 16 of the 16 of 0.3 eV or more) and 0.42 eV (42% of a typical shift of 1 eV) in 38 lines counted from another element's or from a metal's Fermi level. Our marks are 25% with nine right signs in ten for each of the first two groups, and 0.5 eV for the third. By those, the first misses. Without GeO₂'s values, whose miss led us to change Ge's PAW file, the first group was 0.29 eV (26.6%) off, and the first misses. 49 more measured values have no calculated one. A measured peak's assignment to a bonding is itself often inferred, and some were measured on another shell, as Ga's and Ge's 3d. Of the shifts in the first two groups, Si's 36 were 0.20 eV (10.8%) off; O's 12 were 0.50 eV (32.1%) off. As a test of the frozen core, HSE06's shifts between gas molecules were set against all-electron ΔSCF in PySCF: Si 2p was, on average over 5 shifts, 0.26 eV (12%) too large; O 1s was, on average over 15 shifts, 0.02 eV (1%) off. In r²SCAN, a cell of twice the area moved six shifts in three clean stacks by up to 0.04 eV (4% of a shift of 1 eV), and a 4 × 4 mesh of k-points by up to 0.01. A shift between two layers includes this model's interface dipole. Its error can only be judged from the band offsets, which have the functional's own error too. Over this study's defects the size checks average 0.02, 0.03 and 0.07 eV at charges 0, ±1 and ±2 (about 9, 3 and 6% of the initial-state changes), though far-reaching forms have none. At ±3 and ±4, where few have one, the correction for the defect's images averages 0.4 eV (25%). No higher charge has one, so those are the least sure. ", "notes": ["With the defect in charge +2, 8 bonds beyond the defect's own atoms have formed or broken, so the changes include a rearrangement of the stack."], "conventions": "A shift is positive where the binding energy is higher, and counts from a layer's mean line in the clean stack: O 1s from that of the amorphous InGa₃Zn₂O₈ and O 1s from that of the amorphous HfO₂. A mean line is that of the layer's regular inner atoms, with their mean initial state and the mean screening of up to three of them. A shift's initial-state part is that of the core's Kohn–Sham level in the ground state, and its final-state part is the rest, which comes from how the hole is screened. Where both layers have an element, each atom's shift counts from the layer in which it lies. No shift between the two layers is given, since this model's interface dipole is probably far from a real stack's. Each binding energy is calculated as a difference from the same line in a gas, and put on an absolute scale by the measured Si 2p at 107.3 eV in SiH₄ (as given in Ozaki, arXiv:1607.05544, 2016) and O 1s at 539.9 eV in H₂O (as given in Huang, J. Chem. Theory Comput., 20, 7990, 2024). A shift uses no measured value. The valence edge of amorphous InGa₃Zn₂O₈ is its bulk's, at the layer's middle in the clean stack, in each functional's own bands, and a crystal's includes spin–orbit coupling. Its distance from this cell's last filled level is our DFT code's, with r²SCAN's for PBEsol. A measurement from the Fermi level is higher by that level's height over the edge. An IAO charge is an atom's charge in our DFT code's intrinsic atomic orbitals, in HSE06, without the hole. Atoms keep their numbers in the clean stack. A depth counts from the plane that divides two layers, which an interface's own atoms can lie on either side of. Interface 1 is amorphous InGa₃Zn₂O₈ under amorphous HfO₂. Interface 2 is amorphous InGa₃Zn₂O₈ over amorphous HfO₂. Added atoms follow the last. A change is an atom's binding energy with the defect, less its own in the clean stack. Places in Å count from the defect's centre, with z across the layers.", "mean_lines_of_the_clean_stack": [{"line": "O 1s", "layer": "amorphous InGa₃Zn₂O₈", "inner_atoms": 45, "of_which_a_hole_counts_in_the_mean": 3, "shift_eV": "the zero", "O 1s binding energy from the valence edge of amorphous InGa₃Zn₂O₈, eV": {"HSE06": 528.02, "r²SCAN": 528.84, "PBEsol": 529.15}, "standard_deviation_of_their_initial_state_shifts_in_PBEsol_eV": 0.37, "slope_of_the_layer's_initial_state_shifts_along_z_in_PBEsol_eV_per_nm": 0.4, "part of the line that is screening by the other layers, in the continuum model, eV": -0.01}, {"line": "O 1s", "layer": "amorphous HfO₂", "inner_atoms": 43, "of_which_a_hole_counts_in_the_mean": 3, "shift_eV": "the zero", "standard_deviation_of_their_initial_state_shifts_in_PBEsol_eV": 0.21, "slope_of_the_layer's_initial_state_shifts_along_z_in_PBEsol_eV_per_nm": 0.06, "part of the line that is screening by the other layers, in the continuum model, eV": 0.01}], "the_same_atoms_in_the_clean_stack": [{"atom": "O85", "place": "0.3 Å into the amorphous InGa₃Zn₂O₈ from interface 1", "bonds_angstrom": {"Ga21": 1.812, "Zn41": 1.922, "Zn57": 1.926}, "bond_angles_degrees": [98, 124, 134], "iao_charge": -1.11, "O 1s shift, eV": {"HSE06": -1.03, "r²SCAN": -0.95, "PBEsol": -0.85}, "parts_of_PBEsol's_shift_eV": {"initial_state": -0.86, "final_state": 0.01}}, {"atom": "O227", "place": "2.5 Å into the amorphous InGa₃Zn₂O₈ from interface 1", "bonds_angstrom": {"Ga12": 1.79, "Ga21": 2.027, "In26": 2.08}, "bond_angles_degrees": [98, 120, 133], "iao_charge": -0.8, "O 1s shift, eV": {"HSE06": -0.48, "r²SCAN": -0.47, "PBEsol": -0.48}, "parts_of_PBEsol's_shift_eV": {"initial_state": -0.53, "final_state": 0.05}}], "with_the_defect": [{"charge": "+2", "net_spin_moment_mu_B": 0, "Fermi levels at which our DFT code's HSE06 has it lowest of the charges that stayed at the defect, in eV over the valence edge of amorphous InGa₃Zn₂O₈ where that layer comes nearest, in a gap of 2.86 eV": [0.0, 2.86], "place": "1.8 Å into the amorphous InGa₃Zn₂O₈ from interface 1", "new_bonds_angstrom": {"Zn57–O190": 2.07, "O64–Hf173": 2.11, "O85–H262": 0.97, "O89–Hf174": 2.32, "O112–Si261": 1.64, "O196–Si261": 1.66, "O212–Si261": 1.62, "O227–Si261": 1.62}, "broken_bonds_angstrom": {"Ga20–O112": 2.84, "Zn57–O85": 2.78, "O64–Hf180": 3.11, "O89–Hf173": 3.07, "O109–Hf147": 3.36}, "atoms_with_a_hole": [{"atom": "Si261", "which": "added", "place": "3.0 Å into the amorphous InGa₃Zn₂O₈ from interface 1", "bonds_angstrom": {"O227": 1.623, "O212": 1.624, "O112": 1.638, "O196": 1.659}, "iao_charge": 1.71, "Si 2p binding energy from the valence edge of amorphous InGa₃Zn₂O₈, eV": {"HSE06": 100.01, "r²SCAN": 100.75, "PBEsol": 100.72}}, {"atom": "O85", "which": "bonded to the added H", "place": "0.4 Å into the amorphous InGa₃Zn₂O₈ from interface 1", "bonds_angstrom": {"H262": 0.965, "Ga21": 1.857, "Zn41": 2.022}, "bond_angles_degrees": [99, 102, 104], "iao_charge": -0.85, "O 1s shift, eV": {"HSE06": 1.85, "r²SCAN": 1.83, "PBEsol": 1.67}, "parts_of_PBEsol's_shift_eV": {"initial_state": 0.9, "final_state": 0.77}, "change_eV": {"HSE06": 2.88, "r²SCAN": 2.78, "PBEsol": 2.53}, "parts_of_PBEsol's_change_eV": {"initial_state": 1.77, "final_state": 0.76}}, {"atom": "O227", "which": "bonded to the added Si", "place": "2.5 Å into the amorphous InGa₃Zn₂O₈ from interface 1", "bonds_angstrom": {"Si261": 1.623, "Ga21": 2.163, "In26": 2.177}, "bond_angles_degrees": [92, 117, 137], "iao_charge": -0.87, "O 1s shift, eV": {"HSE06": 0.73, "r²SCAN": 0.71, "PBEsol": 0.6}, "parts_of_PBEsol's_shift_eV": {"initial_state": 0.16, "final_state": 0.44}, "change_eV": {"HSE06": 1.21, "r²SCAN": 1.18, "PBEsol": 1.07}, "parts_of_PBEsol's_change_eV": {"initial_state": 0.68, "final_state": 0.39}}], "near_atoms_angstrom": {"O227": [-0.36, 0.27, -0.74], "Si261": [0.85, -0.68, -1.27], "H262": [-0.85, 0.68, 1.27], "O212": [2.11, -0.91, -0.27], "O85": [-1.08, 1.61, 1.37], "Ga21": [-0.64, 2.36, -0.28], "O196": [0.19, -2.19, -1.43], "O237": [1.97, 1.14, 1.55], "In26": [-2.25, 0.15, -1.8], "O113": [0.91, -2.15, 1.81], "O112": [1.41, -0.04, -2.67], "O191": [-3.37, 0.09, -0.06], "Zn57": [1.03, 1.5, 3.18], "Zn41": [-3.09, 1.58, 1.19], "In23": [1.62, -3.32, 0.22], "O117": [-1.59, -1.58, 3.68], "Ga8": [0.6, -0.04, -4.38], "O73": [-0.54, 1.53, 4.24], "Zn42": [3.28, -0.7, -3.64]}, "PBEsol's initial-state changes of the near atoms' lines, with no hole, eV": {"O227 1s": 0.68, "O212 1s": 0.22, "O85 1s": 1.77, "Ga21 2p": 0.85, "O196 1s": 0.48, "O237 1s": 0.62, "In26 3d": 0.46, "O113 1s": 0.42, "O112 1s": -0.12, "O191 1s": 0.43, "Zn57 2p": 0.5, "Zn41 2p": 0.57, "In23 3d": 0.35, "O117 1s": 0.09, "Ga8 2p": 0.24, "O73 1s": 0.35, "Zn42 2p": 0.27}}], "agreement_of_the_functionals_on_the_changes": {"margin": 0.1, "all methods": {"on_each_atom's_sign": {"agree": 2, "disagree": 0}, "on_each_pair's_order": {"agree": 1, "disagree": 0}}, "r²SCAN against HSE06": {"on_each_atom's_sign": {"agree": 2, "disagree": 0}, "on_each_pair's_order": {"agree": 1, "disagree": 0}, "mean_difference": -0.065, "mean_absolute_difference_as_percent_of_the_mean_size": 3.2, "mean_absolute_difference_in_changes_between_atoms_as_percent_of_their_mean_size": 4.2}, "PBEsol against HSE06": {"on_each_atom's_sign": {"agree": 2, "disagree": 0}, "on_each_pair's_order": {"agree": 1, "disagree": 0}, "mean_difference": -0.245, "mean_absolute_difference_as_percent_of_the_mean_size": 12.0, "mean_absolute_difference_in_changes_between_atoms_as_percent_of_their_mean_size": 12.6}}, "median minutes for one hole on 32 CPUs, with each functional starting from the last one's orbitals": {"PBEsol": 10.3, "r²SCAN": 7.6, "HSE06": 91.1}, "run_times": ["single points of the ground state in VASP, in PBEsol, then r²SCAN, then HSE06, 2 runs (260 to 261 atoms): 8,076 to 9,254 s each on 32 vCPUs (AMD EPYC, Intel Xeon).", "single points with a core hole in VASP, in PBEsol, then r²SCAN, then HSE06, 11 runs (260 to 261 atoms): 4,989 to 9,858 s each on 32 vCPUs (AMD EPYC)."]}